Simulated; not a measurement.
{"formula": "CaInF3", "space_group": "R3m", "property": "relaxed structure and formation energy", "method": {"name": "r²SCAN", "program": "dft", "known_error": "On oxides and halides in our tests, it missed measured formation enthalpies by 0.07 eV per atom and volumes by 1% on average. Its competing phases and elements may have used any of our builds. Put on one zero, their energies agreed within 0.13 meV per atom in nine of ten, but about one magnetic run in fifty ended in another state."}, "notes": ["A learned potential took the relaxation's first steps, and DFT finished it. No distortion of lower symmetry was looked for, except any that an order of spins or orbitals brings, so the crystal may be unstable against one.", "The hull is built from a list of measured and predicted phases of these elements, in the same method. Most of those were relaxed by a learned potential and then loosely by DFT, which in a few left the potential's cell as it was.", "The formation energy is relative to fcc Ca, tetragonal In and F₂ molecules.", "Our list of phases has no other structure of this formula, so none was compared.", "The gap of a halide in r²SCAN is typically 25 to 35% too narrow, by our tests."], "structure": {"cell": {"a": 6.429, "c": 7.362}, "sites": [["Ca", "3a", 0, 0, 0], ["In", "3a", 0, 0, 0.4591], ["F", "9b", 0.188, 0.812, 0.8898]], "relaxed_in": "r²SCAN", "before_relaxation": {"source": "a calculated one from the Alexandria database", "space_group": "R3m", "cell": {"a": 6.43, "c": 7.824}, "sites": [["Ca", "3a", 0, 0, 0], ["In", "3a", 0, 0, 0.4419], ["F", "9b", 0.1815, 0.8185, 0.8702]]}}, "values": {"formation_energy_eV_per_atom": -3.192, "energy_above_hull_meV_per_atom": 104, "cohesive_energy_eV_per_atom": 4.62, "band_gap_eV": 3.43, "gap_is_direct": false, "least_direct_gap_eV": 3.79, "density_g_per_cm3": 4.01, "volume_Å3_per_atom": 17.57, "magnetic_order": "none", "dimensions_of_bonding": 3, "is_polar": true, "nearest_neighbours_Å": {"Ca–F": 2.24, "In–F": 2.37}, "neighbours": {"Ca": "6 F (3 at 2.24 and 3 at 2.31 Å) [CaF₆ octahedron, angles 75 to 108°]", "In": "3 F at 2.37 Å [distorted InF₃ trigonal pyramid]", "F": "2 Ca at 2.24 and 2.31 Å and 1 In at 2.37 Å"}, "shortest_distances_of_other_pairs_Å": {"Ca–In": 3.38}, "lowest_mixture_of_other_formulas": [{"formula": "CaF2", "space_group": "Fm-3m", "share_of_atoms": 0.6, "formation_energy_eV_per_atom": -4.245, "structure_is_from": "the Materials Project"}, {"formula": "InF2", "space_group": "C2/c", "share_of_atoms": 0.3, "formation_energy_eV_per_atom": -2.498, "structure_is_from": "Alexandria"}, {"formula": "In", "share_of_atoms": 0.1}], "energy_above_that_mixture_meV_per_atom": 104}, "notes_on_the_results": {"notes": ["Through its 6 F, Ca shares a face with 1 In, and corners with 6 Ca (Ca–F–Ca 156°) and 3 In. Through its 3 F, In shares a face with 1 Ca, and corners with 3 Ca.", "No moments survive from a start with parallel spins.", "The band gap is indirect, from the zone-boundary point k = (0.5, 0.5, 0) to the zone-boundary point k = (0.5, 0, 0.5). The least direct gap lies at the zone-boundary point k = (0.5, 0, 0.5). Here k is in the reciprocal axes of the conventional cell."]}, "run_times": {"relaxation_and_ground_state": ["The learned potential PET-MAD, first guess at the structure, which DFT may not use (5 atoms): 12 s on 4 vCPUs (AMD EPYC).", "r²SCAN single point, 2 runs (5 atoms): 7 s (108 k-points, spin-polarised) and 7 s (500 k-points) on 4 vCPUs (AMD EPYC).", "r²SCAN relaxation (5 atoms, 108 k-points, 7 steps): 9 s on 4 vCPUs (AMD EPYC).", "r²SCAN single point with band energies, 2 runs (5 atoms, 108 k-points): 7 s (bands at 37 k-points) and 10 s (bands at 104 k-points) on 4 vCPUs (AMD EPYC).", "Together these used 3.5 vCPU-minutes."]}}